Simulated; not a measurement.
{"formula": "MnIn2Se3S", "space_group": "P1", "property": "band gap", "method": {"name": "HSE06, without phonons or spin–orbit coupling", "program": "dft", "known_error": "In our tests on eight chalcogenides of divalent manganese, HSE06 missed the measured gap by 0.3 eV on average, and was about 1 eV too narrow in the one oxide."}, "notes": ["Whether the gap is direct is judged in the zone of the magnetic cell, which is twice as large as the crystal's primitive cell and folds its bands.", "HSE06 with spin–orbit coupling isn't set up here for magnets.", "Spin–orbit coupling, which is left out, may change this gap.", "The remaining notes are on the crystal's structure and ground state.", "r²SCAN+rVV10 can choose the wrong magnetic order, or give one to a crystal that really has none."], "values": {"band_gap_eV": 2.11, "gap_type": "direct", "least_direct_gap_eV": 2.11, "band_gap_with_spin_orbit_eV": null}, "structure": {"cell": {"a": 5.716, "b": 5.747, "c": 6.998, "alpha": 65.81, "beta": 66.05, "gamma": 89.72}, "sites": [["Mn", "1a", 0, 0, 0], ["In", "1a", 0.2412, 0.7553, 0.5105], ["In", "1a", 0.4861, 0.5055, 0.0067], ["Se", "1a", 0.0746, 0.1372, 0.2755], ["Se", "1a", 0.6351, 0.6019, 0.2749], ["Se", "1a", 0.8556, 0.3611, 0.7379], ["S", "1a", 0.3727, 0.8924, 0.7531]], "relaxed_in": "r²SCAN+rVV10", "starting_structure": "a calculated one from the Open Quantum Materials Database"}, "ground_state": {"method": "r²SCAN+rVV10", "program": "dft", "energy_above_hull_meV_per_atom": 24, "band_gap_eV": 1.5, "magnetic_order": "antiferromagnetic"}, "run_times": {"this_property": ["HSE06 single point with band energies (14 atoms, 24 k-points, bands at 4 k-points, spin-polarised): 89 s on 16 vCPUs (AMD EPYC)."]}}